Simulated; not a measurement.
{"formula": "CaMg2Zn2Ga2", "space_group": "R-3m", "property": "Bader charges", "method": {"name": "r²SCAN, with Bader's analysis of the density", "program": "our DFT code", "known_error": "In our tests on over 100 crystals, our DFT code's and VASP's mean charges of an element differed by 0.01 e in the median, and by about 0.3 e at most, in perchlorates, where our DFT code's match a calculation with all the electrons."}, "notes": ["A Bader charge is not an oxidation state: in a salt it's usually smaller, and in an alloy it also counts how the atoms share the space.", "Our own script averages the atoms' charges, and gives any maximum of the density on a bond between two like atoms of a non-metal or metalloid to those atoms.", "Electrons between the atoms, as in an electride, count as an atom's unless the density has a maximum there."], "structure": {"cell": {"a": 4.35, "c": 25.686}, "sites": [["Ca", "3a", 0, 0, 0], ["Mg", "6c", 0, 0, 0.1343], ["Zn", "6c", 0, 0, 0.4147], ["Ga", "6c", 0, 0, 0.2515]], "relaxed_in": "r²SCAN", "starting_structure": "a calculated one from the Alexandria database"}, "values": {"mean_charges_e": {"Ca": 1.39, "Mg": 1.46, "Zn": -0.59, "Ga": -1.56}, "mean_basin_volumes_Å3": {"Ca": 15.0, "Mg": 7.7, "Zn": 23.1, "Ga": 31.9}}, "ground_state": {"method": "r²SCAN", "program": "our DFT code", "energy_above_hull_meV_per_atom": 15, "magnetic_order": "none"}, "run_times": {"this_property": ["Our DFT code, r²SCAN single point with Bader charges (7 atoms, 722 k-points): 20 s on 4 vCPUs (AMD EPYC)."]}}